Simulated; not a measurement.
{"formula": "C6H8N4O6S2", "space_group": "C2/c", "property": "refractive index and optical absorption", "method": {"name": "r²SCAN+rVV10 by independent particles, moved to HSE06's gap, without excitons, local fields, phonons or spin–orbit coupling", "program": "dft", "known_error": "In our tests on three crystals of molecules or rare-gas atoms the refractive index was 6 to 9% too high, partly because their relaxed cells are denser than the measured ones."}, "notes": ["Local fields, which are strong in a molecule or a molecular ion, would lower the index most along its bonds, and can halve the birefringence, though they hardly changed a carbonate's.", "The onsets rest on HSE06's gap, which is too narrow in such crystals, and leave out excitons, which lower a real edge and so take back much of that error, or reverse it. In our two tests, that gap lay 0.3 and 0.4 eV above the measured edge of absorption.", "The remaining notes are on the crystal's structure and ground state.", "In a crystal of molecules, the gap in r²SCAN+rVV10 was typically 35 to 45% narrower than by G₀W₀ in our tests."], "values": {"refractive_index_at_long_wavelengths": 1.74, "electronic_permittivity": 3.02, "refractive_index_at_589_nm": 1.77, "refractive_index_at_589_nm_by_polarisation": {"at 36° from a": 1.57, "at 27° from c": 1.84, "along b": 1.87}, "birefringence_at_long_wavelengths": 0.277, "birefringence_at_589_nm": 0.299, "abbe_number": 35, "onset_of_direct_absorption_at_1_per_μm_eV": 4.96, "onset_above_band_gap_eV": 0.14, "onset_of_direct_absorption_at_10_per_μm_eV": 5.49, "direct_absorption_at_589_nm_per_μm": 0, "efficiency_of_an_ideal_solar_cell_0.5_μm_thick_by_direct_absorption_percent": 0.0}, "structure": {"cell": {"a": 7.566, "b": 10.274, "c": 13.113, "beta": 98.82}, "sites": [["C", "8f", 0.0189, 0.062, 0.4782], ["C", "8f", 0.0185, 0.1855, 0.9862], ["C", "8f", 0.0997, 0.0833, 0.3909], ["H", "8f", 0.0309, 0.3736, 0.4506], ["H", "8f", 0.0798, 0.216, 0.9209], ["H", "8f", 0.1505, 0.0163, 0.3388], ["H", "8f", 0.1632, 0.2642, 0.323], ["O", "8f", 0.0508, 0.4631, 0.9058], ["O", "8f", 0.2059, 0.3278, 0.7939], ["O", "8f", 0.217, 0.4336, 0.2819], ["N", "8f", 0.0373, 0.2731, 0.4508], ["N", "8f", 0.108, 0.2113, 0.3767], ["S", "8f", 0.1184, 0.4512, 0.8072]], "relaxed_in": "r²SCAN+rVV10", "starting_structure": "a measured one from the Crystallography Open Database"}, "ground_state": {"method": "r²SCAN+rVV10", "program": "dft", "energy_above_hull_meV_per_atom": 217, "magnetic_order": "none"}, "notes_on_the_results": {"notes": ["Every transition is moved up by 0.86 eV, which makes the least direct gap 4.84 eV, as in HSE06. That is also its band gap, to within 0.02 eV.", "The transition across r²SCAN+rVV10's least direct gap, at Γ, is forbidden or nearly so: its Kane energy 2|p|²/m is under 0.01 eV. The first transition at that point whose mean Kane energy is 1 eV or more lies 0.69 eV higher.", "Some polarisation reaches 1 per μm at 4.90 eV, and at 5.67 eV all of them do, a spread of 0.76 eV. The first polarisation lies at 25° from c and the last at 36° from a, 88° apart.", "Up to 12 eV, the mean ε₂, smoothed by 0.1 eV, has 5 peaks, of which the lowest in energy and the most prominent are 3.9 at 5.7 eV, 4.0 at 7.7 eV, 1.6 at 9.0 eV and 2.8 at 10.3 eV."]}, "run_times": {"this_property": ["HSE06 single point with band energies (52 atoms, 12 k-points, bands at 5 k-points): 31 s on 16 vCPUs (AMD EPYC).", "r²SCAN+rVV10 single point with independent-particle optics (52 atoms, 45 k-points, 224 bands, k·p interpolation between the k-points): 31 s on 16 vCPUs (AMD EPYC).", "r²SCAN+rVV10 single point with independent-particle optics (52 atoms, 45 k-points, 1 k-point for the optics, 78 empty bands): 39 s on 16 vCPUs (Intel Xeon).", "Together these used 27 vCPU-minutes."]}}